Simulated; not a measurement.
{"property": "core-level binding energies and their shifts (XPS)", "surface": "amorphous SiO₂ with 4.1 OH per nm²", "species": "What this step leaves on the surface.", "step": "Co-reactant's ligand exchange, on amorphous SiO₂ with 4.1 OH per nm²: first Si(OMe)₄ binds at O–H and loses OMe as MeOH; and in this step H₂O replaces the grafted group's OMe with OH, releasing MeOH", "equation": "O–Si(OMe)₃* + H₂O → O–Si(OH)(OMe)₂* + MeOH", "notation": "A star marks what is bound to the surface. The atoms before a grafted atom count the surface's hydrogens that its ligands have taken, and it may be bonded to more. OMe is methoxo.", "molecules": ["Si(OMe)₄, tetramethoxysilane", "H₂O, water", "MeOH, methanol"], "structure_from": "r²SCAN+rVV10 in our DFT code relaxed it, after a search with a learned potential. In that functional the step's energy is -0.02 eV, where a negative one is downhill. That doesn't show that the step occurs, and the product may have lower forms.", "series": ["Core levels after a step on several surfaces: first Si(OMe)₄ binds at X–H and loses OMe as MeOH; and in this step H₂O replaces the grafted group's OMe with OH, releasing MeOH, changing the surface", "Core levels after a step on amorphous SiO₂ with 4.1 OH per nm²: first SiL₄ binds at O–H and loses L as HL; and in this step H₂O replaces the grafted group's L with OH, releasing HL, changing the ligand L", "Core levels after a step on amorphous SiO₂ with 4.1 OH per nm²: first a precursor of Si binds at O–H and loses OMe as MeOH; and in this step H₂O replaces the grafted group's OMe with OH, releasing MeOH, changing the rest of the precursor"], "slab": "The slab was cut from a glass that the learned potential PET-MAD-S 1.6 quenched from the melt, and that r²SCAN+rVV10 relaxed to zero stress. Its lower part is held, and the cut bonds there are capped with H or OH. That potential chose which silanols to condense, and annealed the top, and r²SCAN+rVV10 then chose among several forms. Here its cell has 63 O, 30 Si, 18 H and 2 C in all, on 1.45 nm², which makes 0.69 of the added species per nm². This is one patch of 1.5 nm² of one glass, whose sites differ from each other and from other patches'. It has strained small rings, and hollows about 5 Å deep. The clean face is metastable, as a rearranged form of a slab of 101 atoms lies about 1.6 eV lower in r²SCAN+rVV10.", "definition": "A binding energy is the energy that takes one electron out of that atom's core shell, with the other electrons relaxed and the nuclei held, as in the main line of an X-ray photoelectron spectrum (XPS). It counts from the clean face's vacuum level, with the substrate's own lines held where they are on the clean face, as spectra are aligned in practice. A measured spectrum counts from the sample's Fermi level, and so lies several eV lower, so it's the distances between the lines here, the substrate's included, that compare with one. A shift is this line less the other, so that a positive one is a higher binding energy. Its initial-state part is the change in the depth of the shell's Kohn–Sham level without a hole, and its final-state part is the rest, which is negative where the hole is better screened. Satellites, multiplets and vibrations are left out.", "method": "Plane-wave PAW DFT in VASP 6.6.1, in r²SCAN, HSE06 and PBEsol, all on that one structure, with a cutoff of 450 eV, real-space projectors, Gaussian smearing of 0.05 eV, the Γ point, and the Coulomb kernel cut off across the vacuum. The PAW files are O, Si_GW, H and C. Each energy is the difference of two self-consistent total energies, with and without the hole (ΔSCF). The hole is spherical and has no spin, and the rest of the core is frozen. The runs have no spin. The electron leaves the slab. Our own classical correction turns the thin slab, with a hole in every cell, into a thick solid with one hole. It treats the hole as a charge in a layered dielectric (after Komsa and Pasquarello, Phys. Rev. Lett. 110, 095505, 2013), whose permittivity is the slab's own answer to a field in r²SCAN. With a hole the bands' fillings are held, with few or no empty bands, so VASP's warnings of too few bands and of their order are expected. The energy is minimised until a step gains under 3 meV, or for at most 16 steps (twice, if those still gain over 30), in PBEsol from the ground state's orbitals, and then in each other functional from the last one's. That aims at the state which grows out of the ground state, though where the hole pulls an empty level down, electrons can drift into it. Charges are Bader's, from critic2, and count the hole's own. They're only a rough guide to a shift, since a hole makes its atom's basin swell, and the border between two atoms of one element moves easily. So a species' gain of Bader electrons overstates what the hole draws from the slab, most of all where its atom is bonded to the surface. A bond here is a distance within about 0.4 Å of the sum of two covalent radii. For H that is 0.3 Å, so a line's fragment may be named without an H that bridges to the surface.", "scale": "The calculation gives only differences, so each functional is made to match one measured line of each element, which no shift depends on: Si 2p3/2 at 107.1 eV in SiH4 gas (our estimate from the 107.3 eV that Ozaki et al., 2016 give for Si 2p, which we take for the doublet's centre); O 1s at 539.9 eV in H2O gas (as given by Ozaki et al., 2016); C 1s at 290.84 eV in CH4 gas (as given by Wang and Chong, 2025).", "known_errors": "Our lab check was on OH, water and small molecules on oxides, half of them on TiO₂. r²SCAN missed 14 measured shifts between two lines of one element in one sample by 0.30 eV on average, or 11% of their mean size (HSE06 by 0.31 eV and PBEsol by 0.29 eV), and by 1.1 at most, and had the right sign in 14 of the 14 of 0.2 eV or more. It missed 4 distances between lines of unlike elements by 0.34 eV on average, or 0.16% (HSE06 by 0.26 eV and PBEsol by 0.53 eV), and by 0.5 at most. That met our own marks. It had no case like this one, with such a species on this sort of substrate, so these values' errors may be larger. On the molecules by which we chose the PAW files, r²SCAN's shifts differed on average from those of all-electron PySCF, whose whole core relaxes, by 0.18 eV for Si (7%; 6 molecules; 0.11 eV in the final-state part alone), 0.03 eV for O (2%; 8 molecules; 0.05 eV in the final-state part alone) and 0.05 eV for C (1%; 10 molecules; 0.03 eV in the final-state part alone). In tests on a few insulators and semiconductors, a line moved by 0.03 eV on average and 0.16 at most with the holes twice as far apart, at the same coverage (21 holes, in PBEsol); by 0.03 eV on average and 0.10 at most with a thicker slab (9 holes, in PBEsol); by 0.01 eV on average and 0.08 at most with a finer k-mesh (15 holes, in PBEsol); by 0.03 eV on average and 0.13 at most with a cutoff of 600 eV and exact projectors (9 holes, in r²SCAN). Between our thin slabs of one compound, the distance of the substrate's own lines from each other varies by up to about 0.4 eV (0.7 in SrTiO₃). No shift of a surface species from a free molecule was checked against measurements, and such a one also has the error of the face's vacuum level. The lines are for this coverage, and include the field of the species in the other cells. In three PBEsol tests outside metals, a quarter of the coverage moved a line by 0.14 to 0.37 eV, or 14 to 27% of the species' change to the vacuum level. A line also depends on its structure: bonds 0.02 Å shorter moved one molecule's Hf 4f by 0.22 eV.", "substrate": {"about": "Its own lines are of a hole on one atom near the clean slab's middle, which is only 5 Å under its outermost atoms, moved by their initial-state shifts to the mean of that element's atoms there.", "binding_energy_eV": {"Si 2p3/2": {"r²SCAN": 108.86, "HSE06": 108.91, "PBEsol": 108.59}, "O 1s": {"r²SCAN": 538.2, "HSE06": 538.17, "PBEsol": 538.16}}, "standard_deviation_of_those_atoms'_levels_in_r²SCAN_eV": {"Si": 0.18, "O": 0.16}, "electronic_permittivity_in_the_slab's_middle_in_r²SCAN": 2.3, "change_of_the_vacuum_level_from_the_clean_face's_in_r²SCAN_eV": 0.12}, "lines": [{"line": "Si 2p3/2", "atom": "Si1", "which_is": "Si in C2H7O3Si, bonded to 3 O, and to O of the surface", "atoms_like_it_with_itself": 1, "bond_lengths_ang": {"O": [1.61, 1.61, 1.64], "surface O": [1.64]}, "height_over_the_clean_face's_outermost_heavy_atom_ang": 0.7, "binding_energy_eV": {"r²SCAN": 108.19, "HSE06": 108.24, "PBEsol": 107.98}, "shifts": [{"from": "the substrate's own line", "eV": {"r²SCAN": -0.67, "HSE06": -0.68, "PBEsol": -0.61}, "initial-state_part_in_r²SCAN_eV": -0.97, "final-state_part_in_r²SCAN_eV": 0.3}, {"from": "free Si(OMe)4's Si bonded to 4 O", "eV": {"r²SCAN": 0.44, "HSE06": 0.45, "PBEsol": 0.38}, "initial-state_part_in_r²SCAN_eV": 0.97, "final-state_part_in_r²SCAN_eV": -0.53}], "in_r²SCAN": {"bader_charge_without_and_with_the_hole_e": [3.21, 3.45], "species'_gain_of_bader_electrons_with_the_hole": 0.23, "correction_for_the_hole's_images_already_included_eV": 2.44}}, {"line": "O 1s", "atom": "O2", "which_is": "O in C2H7O3Si, bonded to C and Si", "atoms_like_it_with_itself": 1, "bond_lengths_ang": {"C": [1.42], "Si": [1.61]}, "height_over_the_clean_face's_outermost_heavy_atom_ang": 1.9, "binding_energy_eV": {"r²SCAN": 538.02, "HSE06": 538.01, "PBEsol": 538.09}, "shifts": [{"from": "the substrate's own line", "eV": {"r²SCAN": -0.18, "HSE06": -0.16, "PBEsol": -0.07}, "initial-state_part_in_r²SCAN_eV": -0.66, "final-state_part_in_r²SCAN_eV": 0.48}, {"from": "free Si(OMe)4's O bonded to C and Si", "eV": {"r²SCAN": 0.02, "HSE06": 0.03, "PBEsol": -0.02}, "initial-state_part_in_r²SCAN_eV": 0.47, "final-state_part_in_r²SCAN_eV": -0.45}], "in_r²SCAN": {"bader_charge_without_and_with_the_hole_e": [-1.39, -0.77], "species'_gain_of_bader_electrons_with_the_hole": 0.09, "correction_for_the_hole's_images_already_included_eV": 2.57}}, {"line": "O 1s", "atom": "O3", "which_is": "O in C2H7O3Si, bonded to C and Si", "atoms_like_it_with_itself": 1, "bond_lengths_ang": {"C": [1.43], "Si": [1.64]}, "hydrogen_bonds": ["accepted from O, 1.66 Å from the H"], "height_over_the_clean_face's_outermost_heavy_atom_ang": 0.0, "binding_energy_eV": {"r²SCAN": 538.35, "HSE06": 538.34, "PBEsol": 538.43}, "shifts": [{"from": "the substrate's own line", "eV": {"r²SCAN": 0.15, "HSE06": 0.17, "PBEsol": 0.27}, "initial-state_part_in_r²SCAN_eV": -0.06, "final-state_part_in_r²SCAN_eV": 0.21}, {"from": "free Si(OMe)4's O bonded to C and Si", "eV": {"r²SCAN": 0.35, "HSE06": 0.35, "PBEsol": 0.32}, "initial-state_part_in_r²SCAN_eV": 1.07, "final-state_part_in_r²SCAN_eV": -0.72}], "in_r²SCAN": {"bader_charge_without_and_with_the_hole_e": [-1.38, -0.78], "species'_gain_of_bader_electrons_with_the_hole": 0.11, "correction_for_the_hole's_images_already_included_eV": 2.39}}, {"line": "C 1s", "atom": "C4", "which_is": "C in C2H7O3Si, bonded to 3 H and O", "atoms_like_it_with_itself": 2, "bond_lengths_ang": {"H": [1.09, 1.09, 1.09], "O": [1.42]}, "height_over_the_clean_face's_outermost_heavy_atom_ang": 2.7, "binding_energy_eV": {"r²SCAN": 292.16, "HSE06": 292.2, "PBEsol": 292.08}, "shifts": [{"from": "free Si(OMe)4's C bonded to 3 H and O", "eV": {"r²SCAN": -0.08, "HSE06": -0.07, "PBEsol": -0.11}, "initial-state_part_in_r²SCAN_eV": 0.34, "final-state_part_in_r²SCAN_eV": -0.42}], "in_r²SCAN": {"bader_charge_without_and_with_the_hole_e": [0.51, -0.54], "species'_gain_of_bader_electrons_with_the_hole": 0.06, "range_of_the_like_atoms'_initial-state_shifts_from_this_one_eV": [0.0, 0.29], "correction_for_the_hole's_images_already_included_eV": 2.65}}, {"line": "O 1s", "atom": "O5", "which_is": "O in C2H7O3Si, bonded to H and Si", "atoms_like_it_with_itself": 1, "bond_lengths_ang": {"H": [0.97], "Si": [1.61]}, "hydrogen_bonds": ["donated to O, 1.86 Å from the H"], "height_over_the_clean_face's_outermost_heavy_atom_ang": 1.1, "binding_energy_eV": {"r²SCAN": 538.0, "HSE06": 537.98, "PBEsol": 537.96}, "shifts": [{"from": "the substrate's own line", "eV": {"r²SCAN": -0.2, "HSE06": -0.19, "PBEsol": -0.21}, "initial-state_part_in_r²SCAN_eV": -0.73, "final-state_part_in_r²SCAN_eV": 0.53}, {"from": "free H2O's O bonded to 2 H", "eV": {"r²SCAN": -1.9, "HSE06": -1.92, "PBEsol": -1.94}, "initial-state_part_in_r²SCAN_eV": 0.12, "final-state_part_in_r²SCAN_eV": -2.02}], "in_r²SCAN": {"bader_charge_without_and_with_the_hole_e": [-1.52, -0.87], "species'_gain_of_bader_electrons_with_the_hole": 0.13, "correction_for_the_hole's_images_already_included_eV": 2.45}}, {"line": "O 1s", "atom": "O6", "which_is": "surface O bonded to Si, and to Si of the species", "atoms_like_it_with_itself": 1, "bond_lengths_ang": {"Si": [1.61], "species Si": [1.64]}, "height_over_the_clean_face's_outermost_heavy_atom_ang": -0.4, "binding_energy_eV": {"r²SCAN": 538.03, "HSE06": 538.01, "PBEsol": 538.01}, "shifts": [{"from": "the substrate's own line", "eV": {"r²SCAN": -0.18, "HSE06": -0.16, "PBEsol": -0.15}, "initial-state_part_in_r²SCAN_eV": -0.28, "final-state_part_in_r²SCAN_eV": 0.1}], "in_r²SCAN": {"bader_charge_without_and_with_the_hole_e": [-1.62, -0.9], "correction_for_the_hole's_images_already_included_eV": 2.33}}], "agreement_of_the_functionals": {"shifts_whose_sign_they_agree_on": 7, "shifts_whose_sign_they_disagree_on": 0, "other_shifts_within_0.1_eV_of_zero_in_one_or_more": 3, "their_mean_span": "0.06 eV, or 14% of the shifts' mean size"}, "clean_face's_top_atoms'_binding_energies_in_r²SCAN_eV": ["O bonded to H and Si, 0.0 Å deep: 537.80", "O bonded to H and Si, 0.4 Å deep: 538.92", "Si bonded to 4 O, 1.7 Å deep: 108.88", "O bonded to 2 Si, 2.8 Å deep: 538.15"], "structure": {"about": "In Å, with z along the outward normal. The atoms with lines are numbered, and the rest of the species and the slab's nearest atoms follow.", "cell_ang": [[12.048, 0.0, 0.0], [-0.184, 12.041, 0.0], [0.0, 0.0, 24.0]], "atoms": ["Si1 0.00 0.00 0.00", "O2 0.84 -0.63 1.22", "O3 0.96 1.15 -0.67", "C4 0.42 -1.76 1.97", "O5 -1.35 0.74 0.45", "O6 -0.28 -1.19 -1.09", "H 0.27 -2.63 1.31", "H 1.19 -2.00 2.69", "H -0.51 -1.55 2.50", "C 2.32 0.88 -1.03", "H 2.74 1.79 -1.46", "H 2.36 0.09 -1.79", "H 2.89 0.59 -0.16", "H -2.24 0.56 0.10", "Si -1.14 -1.37 -2.44", "H 0.23 2.63 -0.90", "O -3.90 0.74 -0.73", "H -3.77 1.71 -0.90", "O -0.73 -0.20 -3.48", "O -0.86 -2.87 -3.01", "O -0.38 3.40 -0.99", "O -2.71 -1.16 -2.14", "H -2.16 3.02 -0.92", "O 2.55 -0.08 -4.66", "Si -4.02 -0.18 -2.04", "O 2.29 2.57 -4.23", "O -3.07 3.13 -1.25", "O 3.54 -2.41 -3.61", "Si 2.60 -1.71 -4.75"]}, "run_times": ["the ground state of a slab in VASP, in PBEsol and then r²SCAN and then HSE06, with its answer to a field (113 atoms): 884 s on 16 vCPUs (AMD EPYC).", "a core hole of a slab in VASP, in PBEsol and then r²SCAN and then HSE06, 6 runs (113 atoms): 410 to 797 s each on 16 vCPUs (AMD EPYC, Intel Xeon)."]}